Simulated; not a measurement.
{"formula": "PuNBr", "space_group": "P4/nmm", "property": "refractive index and optical absorption", "method": {"name": "r²SCAN+rVV10 by independent particles, moved to HSE06's gap, without excitons, local fields, phonons or spin–orbit coupling", "program": "dft"}, "notes": ["The remaining notes are on the crystal's structure and ground state.", "A partly filled 5f shell has several states in r²SCAN, and a calculation can end in one that is up to 0.1 eV per atom above the lowest, with another gap and another ranking of the magnetic orders.", "r²SCAN puts the filled 5f levels of plutonium too high and the empty ones too low, so the real gap may be much wider than r²SCAN's, as it was by 1.5 to 2 eV in our tests of three dioxides.", "The ground state's two gaps alone don't show whether spin–orbit coupling has inverted the bands.", "r²SCAN+rVV10 can choose the wrong magnetic order, or give one to a crystal that really has none."], "caution": "Some of these results are doubtful; see the notes after them.", "values": {"refractive_index_at_589_nm": null, "onset_of_direct_absorption_at_1_per_μm_eV": null}, "structure": {"origin_choice": 2, "cell": {"a": 3.886, "c": 7.967}, "sites": [["Pu", "2c", 0.25, 0.25, 0.1424], ["N", "2a", 0.75, 0.25, 0], ["Br", "2c", 0.25, 0.25, 0.6537]], "relaxed_in": "r²SCAN+rVV10", "starting_structure": "a calculated one from the Alexandria database"}, "ground_state": {"method": "r²SCAN+rVV10", "program": "dft", "energy_above_hull_meV_per_atom": 0, "magnetic_order": "ferromagnetic"}, "notes_on_the_results": {"notes": ["The unshifted direct gap is under 0.15 eV. The dipoles grow as one over that gap, and a shift doesn't shrink them, so the absorption near the edge can be far too high. So none of the figures in these notes is given as a value.", "Optical spectrum by independent particles, in the DFT code with r²SCAN+rVV10, without excitons, local fields, phonons or spin–orbit coupling. Every transition is moved up by 0.92 eV, which makes the least direct gap 1.06 eV, as in HSE06. That is also its band gap. The calculated cell, of 24 atoms, is nearly 4 copies of a smaller one, whose bands it folds together, so the least direct gap here may be an indirect gap of that smaller cell.", "The transition across r²SCAN+rVV10's least direct gap is forbidden or nearly so: its Kane energy 2|p|²/m is under 0.01 eV. The first one at that point whose mean Kane energy is 1 eV or more lies 2.99 eV higher.", "Averaged over polarisations, absorption reaches 1 per μm (10⁴ cm⁻¹) at 1.22 eV, which is 0.16 eV above the band gap of 1.06 eV, and 10 per μm at 1.43 eV. At 589 nm (2.10 eV) it is 46 per μm.", "Some polarisation reaches 1 per μm at 1.16 eV, and at 1.36 eV all of them do, a spread of 0.20 eV. By axis, it is first reached at 1.35 eV across c and 1.16 eV along c.", "Up to 8 eV, the mean ε₂, smoothed by 0.1 eV, has peaks of 13 at 1.7 eV and 5.8 at 4.8 eV.", "With the ions held, the mean permittivity is 9.95 in the static limit, for a long-wave index of 3.15 and a birefringence of 0.514. At 589 nm the mean refractive index is 2.48 (2.66 across c and 2.38 along c), with a birefringence of 1.170. That photon's energy lies above the direct gap, so the index there is the real part of a complex one, and can change fast with the wavelength. The mean index doesn't rise from 656 nm to 486, where it is 3.06 and 1.94, so it has no Abbe number.", "Sunlight (AM1.5G) offers 45.1 mA/cm² above the band gap of 1.06 eV, of which a film 500 nm thick on a mirror, with no reflection at its front, absorbs 39.9. With only the radiative loss of a perfect absorber with that gap, the film's efficiency would be 28.3%.", "The shift exceeds the gap that it corrects, so the strength of the absorption near the edge is uncertain. In a magnet one shift for all transitions is crude, and those within an ion's own shell, which colour many such crystals, are missing. Its magnetic order, with its orbitals, has less symmetry than the given structure, and so adds to any difference between polarisations. Domains, or warmth, would average that part out. Local fields would lower the index and the absorption most for light polarised perpendicular to its layers. With Pu, spin–orbit coupling could lower the edge by anything from almost nothing to about 1.2 eV, and no value from this spectrum is corrected for that. If p, d or f levels of Pu form a band edge, spin–orbit coupling mixes them, which can brighten a weak or forbidden transition, though not one that parity forbids, and can shrink the spread between polarisations. r²SCAN+rVV10 misplaces the f levels of Pu, so the transitions from or to them are unreliable.", "The order of its spins splits polarisations that the given structure makes alike, so the spread of the onsets is unsure, and the birefringence may owe something to that order.", "The remaining notes are on the crystal's structure and ground state.", "The ground state's moments on plutonium are the spins alone, without the orbital moments that spin–orbit coupling brings. The real moments on plutonium, and their order, may be quite different, or they may vanish.", "A distortion to a lower symmetry strains the crystal by up to 0.5% and shifts atoms by up to 0.02 Å, which is averaged out in the structure that is given."], "on_the_method": {"known_error": "Our tests don't cover a spectrum that fails its checks."}}, "run_times": {"this_property": ["HSE06 single point with band energies, 2 runs (24 atoms, 16 k-points, bands at 4 k-points, spin-polarised): 52 to 72 min each on 16 vCPUs (AMD EPYC).", "PBEsol+U single point, 2 runs (24 atoms, 8 k-points, spin-polarised): 85 s to 2.4 min each on 4 vCPUs (Intel Xeon).", "PBEsol+U single point (24 atoms, 8 k-points, spin-polarised): 2.2 min on 16 vCPUs (AMD EPYC).", "PBEsol+U search for the lowest filling of the orbitals (24 atoms, 8 k-points, spin-polarised, light settings): 7.2 min on 16 vCPUs (AMD EPYC).", "r²SCAN+rVV10 single point with independent-particle optics, 2 runs (24 atoms, 256 k-points, spin-polarised): 7.7 min (1 k-point for the optics, 125 empty bands) and 55 min (189 empty bands, k·p interpolation between the k-points) on 32 vCPUs.", "Together these used 69 vCPU-hours."]}}